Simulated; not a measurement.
{"formula": "Cu2CdSnSeS3", "space_group": "Cm", "property": "Pockels effect", "method": {"name": "r²SCAN perturbation theory for χ⁽²⁾, the Raman tensors, the Born charges and the vibrations at Γ, in a clamped cell at 0 K and at low optical frequency", "program": "The DFT code, with our own scripts for combining those by Veithen, Gonze and Ghosez's formula", "known_error": "The error of these figures isn't known, since our tests against measurement counted no such run."}, "notes": ["Copper's filled 3d levels lie too high in r²SCAN, which often makes the gap far too narrow, so the electrons' response may be several times too large.", "Where a cation has a lone pair, as Pb, Bi and Sn can, r²SCAN can greatly overstate the polar distortion, as it did in PbTiO₃ and Sn₂P₂S₆.", "The values leave out spin–orbit coupling.", "The remaining notes are on the crystal's structure and ground state.", "r²SCAN puts Cu's and Ag's filled d levels too high, so such a compound's gap is typically 0.6 to 1.1 eV too narrow, and can close."], "caution": "Some of these results are doubtful; see the notes after them.", "values": {"largest_r_pm_per_V": null, "largest_n3r_pm_per_V": null, "largest_n3r_over_the_permittivity_along_the_field_pm_per_V": null}, "structure": {"cell": {"a": 7.983, "b": 7.986, "c": 6.79, "beta": 125.66}, "sites": [["Cu", "4b", 0, 0.2354, 0], ["Cd", "2a", 0.4931, 0, 0.4782], ["Sn", "2a", 0.9869, 0, 0.4844], ["Se", "2a", 0.3792, 0, 0.773], ["S", "2a", 0.8859, 0, 0.7622], ["S", "4b", 0.3524, 0.2596, 0.2079]], "relaxed_in": "r²SCAN", "starting_structure": "a calculated one from the Open Quantum Materials Database"}, "ground_state": {"method": "r²SCAN", "program": "dft", "energy_above_hull_meV_per_atom": 17, "magnetic_order": "none"}, "notes_on_the_results": {"notes": ["This run failed a check, so its figures are only in these notes, as calculated, and aren't given as values. In r²SCAN the gap is only 0.23 eV, under our limit of 0.3 eV, below which a response of third order may be far off. In r²SCAN the least direct gap is only 0.23 eV, under our limit of 0.7 eV, below which a response of third order depends strongly on the gap, and may not be converged. In r²SCAN the least direct gap is only 0.23 eV, under our limit of 0.3 eV, below which the response to a field may not be converged.", "The electrons' response keeps r²SCAN's own gap, which is about 0.2 eV on its k-mesh, though a mesh can miss the band edges. The cell is clamped, as above its acoustic resonances, so the part that a piezoelectric strain adds is left out.", "r in pm/V, with its electrons' and its ions' parts in brackets, and x along a, y along b and z normal to both: r₃₃ = +12.9 (+11.7, +1.14), r₅₁ = −10.1 (−8.57, −1.55), r₂₃ = +9.54 (+7.40, +2.14), r₄₂ = +9.45 (+6.40, +3.05), r₁₃ = −9.12 (−9.82, +0.70), r₁₁ = −0.80 (−0.71, −0.09), and the other independent entries are smaller.", "The largest coefficient for any polarisation of the light and direction of the field is 14.8 pm/V, for light polarised at θ = 39° from z and φ = 88° from x, and a field at θ = 39° from z and φ = 88° from x. The clamped permittivity along that field is 13.9.", "Of that coefficient, taken as positive, the electrons give +11.8 pm/V and the ions +3.05. The ions' largest parts come from the vibrations at 163 cm⁻¹ (+1.69 pm/V, with its kinetic energy 66% on Se and 31% on Cu), 221 cm⁻¹ (+1.23 pm/V, with 50% on Se, 32% on Sn and 13% on S) and 246 cm⁻¹ (+1.09 pm/V, with 84% on S).", "The electrons' refractive index n at low frequency is 3.201 for light polarised along b; 3.216 at θ = 85° from z and φ = 180° from x; 3.442 at θ = 5° from z and φ = 0° from x (x lies along a, and z is normal to a and b). A field E changes the refractive index n by −n³rE/2.", "The product n³r reaches 561 pm/V, for light polarised at θ = 30° from z and φ = 86° from x, and a field at θ = 34° from z and φ = 90° from x. There n is 3.375 and r is 14.6 pm/V, of which the electrons give +11.9 pm/V and the ions +2.65. The ions' largest parts come from the vibrations at 163 cm⁻¹ (+1.36 pm/V, with its kinetic energy 66% on Se and 31% on Cu) and 221 cm⁻¹ (+1.23 pm/V, with 50% on Se, 32% on Sn and 13% on S).", "The ratio of n³r to the clamped permittivity along the field reaches 40.2 pm/V, for about the same light and field as r."]}, "run_times": {"this_property": ["r²SCAN DFPT Raman tensors and χ⁽²⁾ with their ground state (8 atoms, 4×4×4 k-mesh, 448-point k-mesh for the density and further k-points of its own for the field's response): 23 min on 16 vCPUs (AMD EPYC).", "r²SCAN DFPT Γ-point phonons, permittivity and Born charges with their ground state (8 atoms, 245 k-points, 10×10×10 k-mesh for the density and further k-points of its own for the field's response): 2.6 min on 16 vCPUs (AMD EPYC).", "Together these used 6.8 vCPU-hours."]}}